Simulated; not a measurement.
{"formula": "Mg3Bi2", "space_group": "P-3m1", "property": "point defect", "of": {"defect": "interstitial Li"}, "method": {"name": "r²SCAN+rVV10 supercell at one k-point, searched from several starting structures in PBEsol, corrected for its size, and set against HSE06's band edges", "program": "VASP 6.6.1, with our DFT code for the band edges and the permittivity, and pydefect 0.10.1 for the correction"}, "notes": ["Charges from +1 to −1 were calculated, in a supercell of 50 atoms whose images lie 10.9 Å apart. There, at one mean-value k-point, away from Γ, VASP relaxed eight defect structures with PBEsol, and then, with r²SCAN+rVV10, the best at each charge that the defect held. A relaxation stops, often at its first step in the second functional, once it is predicted to gain under 4 meV more in the first or 8 meV in the second, and that gain is counted. One that runs out of steps may have up to 50 meV left. The size correction (after Kumagai and Oba) uses a static permittivity of 27 to 31 by axis, from our DFT code's perturbation theory with r²SCAN. That functional gives this crystal a direct gap of only 0.47 eV, so the permittivity is a rough one, from a coarse k-mesh that avoids the points of high symmetry.", "Only its likeliest places were calculated, so a lower one may have been missed. Only the nearest neighbours are listed, so longer bonds may be left out.", "The remaining notes are on the crystal's structure and ground state.", "Without spin–orbit coupling, the gap in r²SCAN+rVV10 of a compound of Pb, Bi or Po can be far wider than the real one, as it is in PbTe and Bi₂Te₃.", "With spin–orbit coupling a gap in r²SCAN+rVV10 is usually too narrow, so it needn't be nearer the real one than the gap without."], "structure": {"cell": {"a": 4.647, "c": 7.373}, "sites": [["Mg", "1a", 0, 0, 0], ["Mg", "2d", "1/3", "2/3", 0.3711], ["Bi", "2d", "1/3", "2/3", 0.7773]], "relaxed_in": "r²SCAN+rVV10", "starting_structure": "a calculated one from the Materials Project"}, "values": {"host_band_gap_eV": 0.24, "stable_charges": [1, 0], "transition_levels": [{"charges": "+1/0", "above_valence_band_eV": 0.24, "below_conduction_band_eV": 0.0, "kind": "shallow donor"}], "formation_energy_with_fermi_level_at_valence_band_top_eV": {"+1": 0.3, "0": 0.54}, "formation_energy_with_fermi_level_in_mid_gap_eV": 0.42, "growth_for_these_energies": {"favours_the_defect": "most", "chemical_potentials_from_elements_at_0_K_eV": {"Li": -0.8}, "in_equilibrium_with": ["elemental Mg", "solid LiMgBi from the Materials Project"]}}, "ground_state": {"method": "r²SCAN+rVV10", "program": "our DFT code", "energy_above_hull_meV_per_atom": 0, "magnetic_order": "none"}, "notes_on_the_results": {"notes": ["Aligned by the mean electrostatic potential, HSE06's valence-band top lies 0.14 eV below r²SCAN+rVV10's, and its conduction-band bottom 0.08 eV below r²SCAN+rVV10's, whose gap is 0.19 eV with the supercell's settings. Spin–orbit coupling is left out, and may narrow that gap by up to about 1 eV. Unless it is said below, a deep level stays put while those edges move, so its depth changes by that edge's shift.", "The level (+1/0) is shallow: no deeper state of its electron was found by a search that began in PBEsol, and a hydrogen-like model with a calculated band mass of 0.18 free-electron masses binds it by under 0.01 eV.", "At a charge of +1, it has 7 Mg at 2.90 to 3.46 Å and 4 Bi at 3.07 to 3.46 Å.", "From its element at 0 K, whatever else that would form, it costs 0.80 eV less.", "The remaining notes are on the crystal's structure and ground state.", "Spin–orbit coupling takes the ground state's density of states at the Fermi level from 0.00 to 0.03 per eV per atom."], "on_the_method": {"known_error": "This sort of defect wasn't checked systematically, but donors' levels deeper than 0.1 eV were 0.4 eV from measured ones on average, and anion vacancies' 0.6 eV; formation energies were 0.5 eV off for Schottky and Frenkel pairs, nearly all in halides, and a like calculation of neutral oxygen vacancies was 0.8 eV off."}}, "run_times": {"this_property": ["Our DFT code, r²SCAN single point, 2 runs (5 atoms): 4 s (75 k-points) and 11 s (320 k-points) on 4 vCPUs (Intel Xeon).", "Our DFT code, r²SCAN single point with band energies, 4 runs (5 atoms, 240 k-points): from 4 s (bands at 4 k-points) to 10 s (bands at 118 k-points) on 4 vCPUs, summing to 24 s.", "Our DFT code, HSE06 single point with band energies, 4 runs (5 atoms, 144 k-points): from 16 s (bands at 2 k-points) to 49 s (bands at 4 k-points) on 16 vCPUs, summing to 2.3 min.", "Our DFT code, r²SCAN single point with band energies (5 atoms, 196 k-points, bands at 4 k-points): 6 s on 4 vCPUs (Intel Xeon).", "Our DFT code, r²SCAN DFPT permittivity and Born charges with their ground state (5 atoms, 75 k-points): 2.3 min on 4 vCPUs (Intel Xeon).", "Our DFT code, r²SCAN DFPT Γ-point phonons with their ground state (5 atoms, 75 k-points): 4.1 min on 4 vCPUs (Intel Xeon).", "pydefect, finite-size charge corrections, 8 runs: 2 to 3 s each on 4 vCPUs (AMD EPYC), summing to 20 s.", "Its runs, timed or not, include those on the perfect crystal, and any on an element, but not those behind its hull of competing phases."]}}